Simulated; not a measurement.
{"formula": "SnTe", "space_group": "Pnma", "property": "point defect", "of": {"defect": "Mg on Sn's site"}, "method": {"name": "r²SCAN+rVV10 supercell at one k-point, searched from several starting structures in PBEsol, corrected for its size, and set against HSE06's band edges", "program": "VASP 6.6.1, with our DFT code for the band edges and the permittivity, and pydefect 0.10.1 for the correction", "known_error": "This sort of defect wasn't checked systematically, but donors' levels deeper than 0.1 eV were 0.4 eV from measured ones on average, and anion vacancies' 0.6 eV; formation energies were 0.5 eV off for Schottky and Frenkel pairs, nearly all in halides, and a like calculation of neutral oxygen vacancies was 0.8 eV off."}, "notes": ["Charges from +2 to −2 were calculated, in a supercell of 48 atoms whose images lie 9.5 Å apart. There, at one mean-value k-point, away from Γ, VASP relaxed 16 defect structures with PBEsol, and then, with r²SCAN+rVV10, the best at each charge that the defect held. A relaxation stops, often at its first step in the second functional, once it is predicted to gain under 4 meV more in the first or 8 meV in the second, and that gain is counted. One that runs out of steps may have up to 50 meV left. The size correction (after Kumagai and Oba) uses a static permittivity of 26 to 54 by axis."], "caution": "Some of these results are doubtful; see the notes after them.", "structure": {"cell": {"a": 12.256, "b": 4.429, "c": 4.748}, "sites": [["Sn", "4c", 0.12, 0.25, 0.0922], ["Te", "4c", 0.358, 0.25, 0.0112]], "relaxed_in": "r²SCAN+rVV10", "starting_structure": "a calculated one from the Open Quantum Materials Database"}, "values": {"host_band_gap_eV": 0.47, "stable_charges": [0], "transition_levels": [], "formation_energy_with_fermi_level_at_valence_band_top_eV": {"0": 0.74, "-2": 2.62}, "formation_energy_with_fermi_level_in_mid_gap_eV": 0.74, "growth_for_these_energies": {"favours_the_defect": "most", "chemical_potentials_from_elements_at_0_K_eV": {"Mg": -1.52, "Sn": 0.0}, "in_equilibrium_with": ["solid MgTe from the Materials Project"]}}, "ground_state": {"method": "r²SCAN+rVV10", "program": "our DFT code", "energy_above_hull_meV_per_atom": 13, "magnetic_order": "none"}, "notes_on_the_results": {"notes": ["Aligned by the mean electrostatic potential, HSE06's valence-band top lies 0.11 eV below r²SCAN+rVV10's, and its conduction-band bottom 0.08 eV above r²SCAN+rVV10's, whose gap is 0.27 eV with the supercell's settings. These values leave out spin–orbit coupling, which narrows the ground state's gap by 0.08 eV. Unless it is said below, a deep level stays put while those edges move, so its depth changes by that edge's shift.", "The defect is neutral at every Fermi level, with no level in the gap. No negative state was found to be stable in the gap (though the crossing (0/−2) lies only 0.47 eV inside the conduction band).", "At a charge of 0, it has 5 Te at 2.75 to 3.53 Å, where Sn had 5 Te at 2.94 to 3.55 Å, and lies 0.4 Å off the site.", "At a charge of −2, where it isn't stable, the last carriers may be the band's own, which only so small a cell holds near the defect. An electron that might trap itself beside it wasn't sought. Only the nearest neighbours are listed, so longer bonds may be left out.", "The remaining notes are on the crystal's structure and ground state.", "The crystal lies 13 meV per atom above another structure of this formula, a measured one (COD 4031692) in space group Fm-3m.", "In r²SCAN+rVV10, a gap as narrow as this crystal's is often half the real one, or less."]}, "run_times": {"this_property": ["Our DFT code, r²SCAN single point, 2 runs (8 atoms): 8 s (40 k-points) and 15 s (168 k-points) on 4 vCPUs (AMD EPYC).", "Our DFT code, r²SCAN single point with band energies (8 atoms, 100 k-points, bands at 121 k-points): 8 s on 16 vCPUs (AMD EPYC).", "Our DFT code, r²SCAN single point with band energies, 4 runs (8 atoms): from 10 s (72 k-points, bands at 4 k-points) to 14 s (100 k-points, bands at 10 k-points) on 4 vCPUs, summing to 48 s.", "Our DFT code, HSE06 single point with band energies (8 atoms, 72 k-points, bands at 8 k-points): 3.0 min on 16 vCPUs (AMD EPYC).", "Our DFT code, r²SCAN DFPT Γ-point phonons, permittivity and Born charges with their ground state (8 atoms, 168 k-points, further k-points of its own for the field's response): 1.7 min on 16 vCPUs (AMD EPYC).", "pydefect, finite-size charge corrections, 14 runs: 2 to 4 s each on 4 vCPUs (Intel Xeon), summing to 37 s.", "Its runs, timed or not, include those on the perfect crystal, and any on an element, but not those behind its hull of competing phases."]}}